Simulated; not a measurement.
{"formula": "CsPCl6", "space_group": "R-3m", "property": "band gap under pressure", "method": {"name": "r²SCAN+rVV10, from cells of slightly less and more volume with the shape and atoms relaxed, at 0 K", "program": "dft", "known_error": "In our tests of r²SCAN on nine mostly stiff crystals without moments, the gap's dE/d ln V was on average 1.0 eV from the measured one and its dE/dP 7 meV per GPa, though a soft crystal's error per GPa can be many times that."}, "notes": ["The remaining notes are on the crystal's structure and ground state.", "The gap of a halide in r²SCAN+rVV10 is typically 25 to 35% too narrow, by our tests."], "caution": "Some of these results are doubtful; see the notes after them.", "structure": {"cell": {"a": 6.624, "c": 17.648}, "sites": [["Cs", "3a", 0, 0, 0], ["P", "3b", 0, 0, 0.5], ["Cl", "18h", 0.1538, 0.8462, 0.4297]], "relaxed_in": "r²SCAN+rVV10", "starting_structure": "a calculated one, made by putting other elements into a structure from the Materials Project or the Crystallography Open Database and relaxing it with the learned potential PET-OMat"}, "values": {"gap_slope_with_pressure_meV_per_GPa": -89.9, "gap_slope_with_log_volume_eV": 1.38, "least_direct_gap_slope_with_log_volume_eV": 2.33, "hydrostatic_bulk_modulus_GPa": 15.3}, "ground_state": {"method": "r²SCAN+rVV10", "program": "dft", "energy_above_hull_meV_per_atom": 20, "band_gap_eV": 1.82, "magnetic_order": "none"}, "notes_on_the_results": {"notes": ["With 2% less and more volume (steps of 0.02 in ln V), and the shape and atoms relaxed, the pressure changes by +0.32 and −0.29 GPa, which is a bulk modulus of 15.3 GPa. Each 1% of volume changes a by 0.36% and c by 0.28%.", "The r²SCAN+rVV10 gap changes by −29 meV when squeezed and by +26 meV when stretched, so dE/d ln V is 1.38 eV and dE/dP is −89.9 meV per GPa.", "The least direct gap changes by −49 meV when squeezed and by +45 meV when stretched, so its dE/d ln V is 2.33 eV and its dE/dP is −152.3 meV per GPa.", "Its elastic constants didn't settle whether the structure is mechanically stable, and these results are for it with its symmetry kept.", "The remaining notes are on the crystal's structure and ground state.", "The crystal lies 20 meV per atom above another structure of this formula, one from OQMD in space group Pa-3."]}, "run_times": {"this_property": ["r²SCAN+rVV10 relaxation in a fixed cell, 7 runs (8 atoms, 6×6×6 k-mesh): from 4 s (2 steps) to 10 s (4 steps) on 16 vCPUs, summing to 50 s.", "r²SCAN+rVV10 single point with band energies, 3 runs (8 atoms, 50 k-points, bands at 26 k-points): 11 s each on 4 vCPUs (Intel Xeon), summing to 33 s.", "Together these used 16 vCPU-minutes."]}}